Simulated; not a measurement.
{"case": "Al in place of Ge at the interface of NiGe(010) on Ge(001)", "method": "The results below are calculated by density functional theory, and not measured. Each follows the name of its functional. The learned potential PET-MAD relaxed 254 starting structures. From its lowest and displacements of the best, r²SCAN in our DFT code (PAW, 500 eV, Gaussian smearing of 0.1 eV) relaxed 25 to 0.02 eV/Å on a shifted 3×3 k-mesh, and gave the listed sites' values on 5×5. The slab has a dipole correction. Its two ends are held, at the distance that PET-MAD's relaxation or else the clean cell gave, unless r²SCAN's stress across it was over 0.3 GPa and so reset that. HSE06, also in our DFT code, ran on the whole cell at r²SCAN's structures. Its value is its difference from r²SCAN on 2×2, added to r²SCAN's. Taking that on 2×2 with another shift instead moves the energies and shifts that are given by up to 0.08 eV. For 4 of HSE06's sites our DFT code warned that a state with a gap or unpaired electrons might lie lower, which wasn't pursued. Band edges are the bulk crystal's in the same functional, placed in the cell by the potential at its atoms. For the lower density, only each region's lowest site, and any undistorted rival of a distorted one, were relaxed again by r²SCAN in a wider cell, with spin where they had it and values on 3×3. The meshes leave a change of under about 0.03 eV between the densities unresolved. A site has spin only where a moment is given. Nothing has spin–orbit coupling.", "check_against_measurements": "This method failed its check against measurements: r²SCAN missed 14 segregation and partition energies at silicides and germanides by 0.46 eV (root mean square), against 0.28 eV for guessing zero, though nearly all of those rest on one study each and about half weren't at equilibrium. Its shifts at the lowest site missed 22 measured changes in the effective barrier, mostly at unknown densities of dopant, by 0.26 eV, against 0.29 eV for guessing no change, and had the right sign for only 11 of the 15 that were 0.1 eV or more. No measurement tested the segregation energy from the semiconductor's interior, which site is lowest, the barriers themselves, or any value in HSE06 or at the lower density.", "numerical_checks": "In 24 cases at contacts, r²SCAN single points in VASP came within 0.08 eV of our DFT code's for one segregation energy each and any shift, and a finer k-mesh moved those by up to 0.04 eV. A longer search found no lower site for that energy but for a form of Se in Si that only a dense sheet can take. A slab thinner by a fifth moved four dopants' energies at one contact by up to 0.07 eV from the semiconductor's interior and 0.13 eV from the metal's.", "limits": "This is one ordered interface at 0 K, with one dopant atom in each cell. It has no steps, dislocations, vacancies, clusters or second phases, which can dominate a real sample, and nothing tests whether so much of the dopant would dissolve.", "interface": "Calculated figures here are r²SCAN's, unless another method is named. NiGe (MnP type, space group Pnma, with a = 5.31, b = 3.45 and c = 5.80 Å before straining) is laid with its (010) face on Ge(001), and its [0 0 1] direction along the semiconductor's [1 0 0]. The semiconductor has r²SCAN's own lattice, and the contact is strained to fit it, by −2.2% along that direction and +6.9% across it. This orientation was picked because it fits a small cell, and needn't be the one in which a real film grows. The Ge ends in a plane of 4 Ge. The next plane has 2 Ge, and the one over it 4 Ni and 4 Ge. At the interface, 2 Ge lie off the contact's own sites, and are counted with it. The bonds from the semiconductor to the contact, up to 1.2 times the sum of the covalent radii, are 6 Ge–Ni of 2.45 to 2.54 Å and 4 Ge–Ge of 2.48 to 2.53 Å. The slab has 30 Å of the semiconductor under 16 Å of the contact. The contact's far face is held on the strained crystal's sites, and is bare. Hydrogen closes every bond of the semiconductor's far face. The learned potential PET-MAD searched over where each crystal ends and how the two lie, with single atoms of Ni and Ge added or removed, and r²SCAN relaxed 10 of its lowest structures. The lowest of those was taken. Short anneals with that potential then found no lower arrangement of the same atoms. The search may have missed a lower structure, and kept only abrupt ones, so any mixing or further reaction of the two crystals is left out. The structure wasn't compared with a measured one.", "definitions": "The segregation energy is that of the cell with Al on the lowest site found at the interface, less that with it on the lowest found in one side's interior, both in place of Ge. It is negative where the dopant prefers the interface, which reaches from about 3.9 Å under the boundary to 4.3 Å over it. The boundary is the height at which Ge, below, meets NiGe. The energies in sites count from that lowest site at the interface. Every cell is neutral and has one dopant, so in an interior too the dopants form a sheet. Its carriers can pass to the other side, 1 to 2 nm away, so that reference isn't a bulk crystal's at a set Fermi level. The shift is the doped cell's barrier for electrons less the clean cell's, from the electrostatic potential at the deep atoms of each side, so that it includes any band bending in the first 1 to 2 nm. The barrier for holes changes by as much the other way. A barrier lies between the Fermi level and a band edge of bulk Ge, and is negative where the Fermi level is in that band. Al was also tried in place of Ni or as an interstitial, with DFT only where the potential put that near the lowest. Sites that replace different atoms are compared at the chemical potentials that the crystals Ge and NiGe set.", "warnings": ["HSE06 had a coarse k-mesh here, on which other contacts' shifts were up to about 0.1 eV off.", "Some of these results are doubtful; see the notes after them."], "dopant_density_in_1e14_per_cm2": 1.55, "segregation_energy_eV": {"from the interior of Ge": {"r2SCAN": -1.04, "HSE06": -1.28}, "from the interior of NiGe": {"r2SCAN": -0.17, "HSE06": -0.23}}, "electron_barrier_shift_eV": {"r2SCAN": 0.02, "HSE06": 0.02}, "lowest_site_at_the_interface": {"relaxed_in": "r2SCAN", "place": "the third atomic layer of NiGe", "sort": "in place of Ge", "height_over_the_boundary_A": 3.4, "neighbours": "6 Ni at 2.38 to 2.61 Å and 1 Ge at 2.66 Å", "replaces_atom": 96}, "partition_energy_eV": {"inside NiGe less inside Ge": {"r2SCAN": -0.87, "HSE06": -1.05}}, "barriers_eV": {"r2SCAN": {"clean": {"for electrons": 0.35, "for holes": 0.01}, "doped": {"for electrons": 0.37, "for holes": -0.01}}, "HSE06": {"clean": {"for electrons": 0.64, "for holes": 0.11}, "doped": {"for electrons": 0.66, "for holes": 0.09}}}, "at_a_lower_density_in_r2SCAN": {"dopant_density_in_1e14_per_cm2": 0.78, "segregation_energy_eV": {"from the interior of Ge": -0.89, "from the interior of NiGe": -0.17}, "electron_barrier_shift_eV": 0.0, "neighbours_at_the_interface": "6 Ni at 2.37 to 2.60 Å and 1 Ge at 2.67 Å"}, "sites": [{"relaxed_in": "r2SCAN", "place": "the interior of Ge", "sort": "in place of Ge", "height_over_the_boundary_A": -16.0, "neighbours": "4 Ge at 2.44 to 2.45 Å", "replaces_atom": 40, "counts_as_the_interface": false, "energy_eV": {"r2SCAN": 1.04, "HSE06": 1.28}, "raises_the_upper_ends_levels_against_the_lowers_by_eV": {"r2SCAN": -0.21}}, {"relaxed_in": "r2SCAN", "place": "the seventh atomic layer of Ge", "sort": "in place of Ge", "height_over_the_boundary_A": -8.9, "neighbours": "4 Ge at 2.44 to 2.45 Å", "replaces_atom": 45, "counts_as_the_interface": false, "energy_eV": {"r2SCAN": 1.01}, "raises_the_upper_ends_levels_against_the_lowers_by_eV": {"r2SCAN": -0.11}}, {"relaxed_in": "r2SCAN", "place": "the third atomic layer of Ge", "sort": "in place of Ge", "height_over_the_boundary_A": -3.2, "neighbours": "4 Ge at 2.44 to 2.48 Å", "replaces_atom": 82, "counts_as_the_interface": true, "energy_eV": {"r2SCAN": 0.84, "HSE06": 0.98}, "electron_barrier_shift_eV": {"r2SCAN": 0.1, "HSE06": 0.16}}, {"relaxed_in": "r2SCAN", "place": "the first atomic layer of Ge", "sort": "in place of Ge", "height_over_the_boundary_A": -0.3, "neighbours": "2 Ni at 2.43 to 2.57 Å and 3 Ge at 2.50 to 2.54 Å", "replaces_atom": 84, "counts_as_the_interface": true, "energy_eV": {"r2SCAN": 0.38}, "electron_barrier_shift_eV": {"r2SCAN": 0.07}}, {"relaxed_in": "r2SCAN", "place": "the second atomic layer of NiGe", "sort": "in place of Ge", "height_over_the_boundary_A": 1.9, "neighbours": "4 Ni at 2.37 to 2.50 Å and 2 Ge at 2.52 to 2.62 Å", "replaces_atom": 87, "counts_as_the_interface": true, "energy_eV": {"r2SCAN": 0.11, "HSE06": 0.15}, "electron_barrier_shift_eV": {"r2SCAN": 0.0, "HSE06": -0.01}}, {"relaxed_in": "r2SCAN", "place": "the third atomic layer of NiGe", "sort": "in place of Ge", "height_over_the_boundary_A": 3.3, "neighbours": "6 Ni at 2.38 to 2.61 Å and 1 Ge at 2.76 Å", "replaces_atom": 93, "counts_as_the_interface": true, "energy_eV": {"r2SCAN": 0.15}, "electron_barrier_shift_eV": {"r2SCAN": 0.01}}, {"relaxed_in": "r2SCAN", "place": "the third atomic layer of NiGe", "sort": "in place of Ge", "height_over_the_boundary_A": 3.4, "neighbours": "6 Ni at 2.38 to 2.61 Å and 1 Ge at 2.66 Å", "replaces_atom": 96, "counts_as_the_interface": true, "energy_eV": {"r2SCAN": 0.0, "HSE06": 0.0}, "electron_barrier_shift_eV": {"r2SCAN": 0.02, "HSE06": 0.02}}, {"relaxed_in": "r2SCAN", "place": "the interior of NiGe", "sort": "in place of Ge", "height_over_the_boundary_A": 10.0, "neighbours": "6 Ni at 2.41 to 2.51 Å and 2 Ge at 2.81 to 2.83 Å", "replaces_atom": 142, "counts_as_the_interface": false, "energy_eV": {"r2SCAN": 0.17, "HSE06": 0.23}}], "change_in_an_electrons_potential_energy": {"about": "In r²SCAN, with the dopant on that lowest site: the median over the other atoms in slices of 4 Å, against the deep atoms of Ge.", "height_over_the_boundary_A": [-29, -26, -22, -17, -14, -10, -6, -2, 2, 6, 10, 14, 17], "eV": [0.0, 0.0, 0.0, 0.0, 0.0, 0.0, 0.0, 0.01, 0.01, 0.0, -0.01, -0.02, -0.01]}, "structures": {"about": "Cartesian positions in Å, both relaxed in r²SCAN. The doped one has the lowest site at the interface, and began from PET-MAD's relaxed structure. Atoms count from 1.", "cell": [[8.0261, 0.0, 0.0], [0.0, 8.0261, 0.0], [0.0, 0.0, 61.1142]], "boundary_z": 37.95, "held_atoms": [1, 2, 8, 9, 15, 16, 22, 23, 29, 30, 31, 32, 33, 34, 35, 36, 144, 145, 148, 149, 151, 152, 153, 154, 168, 169, 172, 173, 175, 176, 177, 178], "clean": ["Ge 3.985 5.715 7.808", "Ge 5.991 2.055 9.137", "Ge 5.990 4.057 10.553", "Ge 7.996 8.018 11.969", "Ge 7.996 1.998 13.388", "Ge 1.976 6.015 14.808", "Ge 1.975 8.021 16.228", "Ge 3.984 1.701 7.810", "Ge 5.990 6.068 9.138", "Ge 5.990 0.044 10.553", "Ge 7.996 4.005 11.969", "Ge 7.996 6.011 13.388", "Ge 1.976 2.002 14.808", "Ge 1.975 4.008 16.229", "Ge 7.997 5.714 7.810", "Ge 1.977 2.055 9.137", "Ge 1.977 4.057 10.553", "Ge 3.983 8.018 11.969", "Ge 3.983 1.998 13.388", "Ge 5.989 6.015 14.808", "Ge 5.988 8.021 16.229", "Ge 7.997 1.702 7.808", "Ge 1.979 6.068 9.137", "Ge 1.977 0.044 10.552", "Ge 3.983 4.005 11.969", "Ge 3.983 6.011 13.388", "Ge 5.989 2.002 14.808", "Ge 5.988 4.008 16.228", "H 3.984 4.208 7.546", "H 3.985 6.365 6.424", "H 3.985 2.345 6.423", "H 3.983 0.193 7.555", "H 7.997 6.357 6.423", "H 7.998 4.206 7.557", "H 7.997 2.353 6.425", "H 7.997 0.195 7.545", "Ge 3.982 4.007 17.649", "Ge 3.981 6.013 19.071", "Ge 5.987 1.998 20.492", "Ge 5.987 4.005 21.912", "Ge 7.994 8.017 23.334", "Ge 7.992 1.996 24.757", "Ge 1.972 6.005 26.178", "Ge 1.973 8.015 27.591", "Ge 3.988 4.002 29.017", "Ge 3.981 8.020 17.650", "Ge 3.981 2.000 19.071", "Ge 5.987 6.012 20.492", "Ge 5.986 8.018 21.915", "Ge 7.991 4.004 23.335", "Ge 7.992 6.010 24.756", "Ge 1.973 2.000 26.177", "Ge 1.970 4.002 27.607", "Ge 3.969 8.012 29.023", "Ge 7.994 4.007 17.650", "Ge 7.994 6.013 19.071", "Ge 1.974 1.999 20.492", "Ge 1.973 4.005 21.915", "Ge 3.978 8.017 23.335", "Ge 3.979 1.997 24.756", "Ge 5.986 6.013 26.178", "Ge 5.983 8.015 27.607", "Ge 7.982 3.999 29.023", "Ge 7.995 8.020 17.649", "Ge 7.994 2.000 19.071", "Ge 1.974 6.011 20.492", "Ge 1.974 8.018 21.912", "Ge 3.981 4.004 23.334", "Ge 3.979 6.009 24.757", "Ge 5.985 1.992 26.178", "Ge 5.986 4.002 27.591", "Ge 8.001 8.015 29.017", "Ge 3.977 6.003 30.444", "Ge 5.981 1.965 31.864", "Ge 5.987 4.000 33.226", "Ge 0.027 -0.008 34.689", "Ge 7.961 1.966 36.166", "Ge 1.948 5.581 37.628", "Ge 3.978 1.997 30.438", "Ge 5.988 6.033 31.862", "Ge 5.971 8.010 33.342", "Ge 7.919 3.984 34.728", "Ge 8.013 6.022 36.116", "Ge 2.004 2.338 37.580", "Ni 1.621 3.924 39.402", "Ni 3.011 1.467 39.757", "Ge 3.442 7.171 39.843", "Ge 3.871 3.699 39.835", "Ni 1.663 7.897 41.412", "Ni 1.603 3.942 43.043", "Ni 3.154 1.412 42.972", "Ni 3.164 5.394 41.358", "Ge 0.844 5.525 41.235", "Ge 3.316 7.098 43.036", "Ge 3.941 3.741 43.020", "Ge 1.482 2.252 41.350", "Ni 1.658 7.904 44.644", "Ni 3.160 5.394 44.689", "Ge 0.808 5.582 44.674", "Ge 1.494 2.205 44.670", "Ge 5.664 3.999 38.279", "Ge 7.990 1.990 30.444", "Ge 1.968 5.978 31.864", "Ge 1.974 8.013 33.226", "Ge 4.040 4.005 34.689", "Ge 3.948 5.979 36.166", "Ge 5.961 1.568 37.628", "Ge 7.991 6.010 30.438", "Ge 1.975 2.020 31.862", "Ge 1.958 3.997 33.342", "Ge 3.906 7.997 34.728", "Ge 4.000 2.009 36.116", "Ge 6.017 6.352 37.580", "Ni 5.634 7.937 39.402", "Ni 7.024 5.480 39.757", "Ge 7.455 3.158 39.843", "Ge 7.885 7.712 39.835", "Ni 5.676 3.884 41.412", "Ni 5.616 7.955 43.043", "Ni 7.167 5.425 42.972", "Ni 7.177 1.381 41.358", "Ge 4.857 1.512 41.235", "Ge 7.329 3.085 43.036", "Ge 7.954 7.754 43.020", "Ge 5.495 6.265 41.350", "Ni 5.671 3.891 44.644", "Ni 7.173 1.381 44.689", "Ge 4.821 1.569 44.674", "Ge 5.507 6.218 44.670", "Ge 1.651 8.012 38.279", "Ni 5.644 7.931 46.319", "Ni 7.140 5.427 46.346", "Ge 7.312 3.100 46.333", "Ge 7.992 7.752 46.331", "Ni 5.672 3.890 48.016", "Ni 5.629 7.937 49.647", "Ni 7.141 5.429 49.650", "Ni 7.174 1.380 47.969", "Ge 4.839 1.558 47.992", "Ge 7.332 3.082 49.636", "Ge 7.960 7.753 49.637", "Ge 5.490 6.231 47.989", "Ni 5.668 3.887 51.264", "Ni 5.629 7.942 52.956", "Ni 7.132 5.433 52.956", "Ni 7.174 1.377 51.282", "Ge 4.840 1.564 51.323", "Ge 7.310 3.095 52.956", "Ge 7.966 7.765 52.956", "Ge 5.484 6.222 51.320", "Ni 5.661 3.897 54.614", "Ni 7.165 1.387 54.614", "Ge 4.827 1.565 54.614", "Ge 5.484 6.234 54.614", "Ni 1.631 3.918 46.319", "Ni 3.127 1.414 46.346", "Ge 3.299 7.114 46.333", "Ge 3.979 3.739 46.331", "Ni 1.659 7.903 48.016", "Ni 1.616 3.924 49.647", "Ni 3.128 1.416 49.650", "Ni 3.161 5.393 47.969", "Ge 0.826 5.571 47.992", "Ge 3.319 7.095 49.636", "Ge 3.947 3.740 49.637", "Ge 1.477 2.218 47.989", "Ni 1.655 7.900 51.264", "Ni 1.616 3.929 52.956", "Ni 3.119 1.419 52.956", "Ni 3.161 5.390 51.282", "Ge 0.827 5.577 51.323", "Ge 3.296 7.108 52.956", "Ge 3.953 3.752 52.956", "Ge 1.471 2.209 51.320", "Ni 1.648 7.910 54.614", "Ni 3.151 5.400 54.614", "Ge 0.814 5.578 54.614", "Ge 1.470 2.221 54.614"], "doped": ["Ge 3.985 5.715 7.801", "Ge 5.991 2.055 9.130", "Ge 5.990 4.057 10.547", "Ge 7.996 8.018 11.963", "Ge 7.995 1.998 13.383", "Ge 1.976 6.016 14.804", "Ge 1.975 8.022 16.226", "Ge 3.984 1.701 7.803", "Ge 5.990 6.068 9.131", "Ge 5.990 0.044 10.547", "Ge 7.996 4.005 11.964", "Ge 7.995 6.012 13.383", "Ge 1.975 2.003 14.804", "Ge 1.975 4.009 16.226", "Ge 7.998 5.714 7.803", "Ge 1.977 2.055 9.130", "Ge 1.977 4.057 10.546", "Ge 3.983 8.019 11.964", "Ge 3.982 1.999 13.384", "Ge 5.988 6.016 14.804", "Ge 5.988 8.022 16.226", "Ge 7.997 1.702 7.801", "Ge 1.979 6.068 9.130", "Ge 1.977 0.044 10.546", "Ge 3.983 4.005 11.964", "Ge 3.982 6.011 13.383", "Ge 5.989 2.003 14.804", "Ge 5.988 4.009 16.225", "H 3.984 4.208 7.539", "H 3.985 6.365 6.417", "H 3.985 2.345 6.416", "H 3.983 0.193 7.548", "H 7.997 6.357 6.416", "H 7.998 4.206 7.550", "H 7.997 2.353 6.418", "H 7.998 0.195 7.538", "Ge 3.981 4.007 17.647", "Ge 3.980 6.013 19.069", "Ge 5.986 1.998 20.491", "Ge 5.985 4.005 21.912", "Ge 7.993 8.017 23.334", "Ge 7.990 1.995 24.758", "Ge 1.970 6.004 26.178", "Ge 1.971 8.014 27.592", "Ge 3.984 4.001 29.019", "Ge 3.981 8.020 17.648", "Ge 3.980 2.000 19.069", "Ge 5.986 6.012 20.491", "Ge 5.985 8.018 21.914", "Ge 7.990 4.003 23.336", "Ge 7.990 6.010 24.756", "Ge 1.971 1.998 26.179", "Ge 1.967 4.001 27.608", "Ge 3.966 8.010 29.025", "Ge 7.994 4.007 17.648", "Ge 7.993 6.013 19.069", "Ge 1.973 1.999 20.491", "Ge 1.972 4.005 21.915", "Ge 3.977 8.016 23.335", "Ge 3.977 1.997 24.757", "Ge 5.984 6.011 26.179", "Ge 5.981 8.013 27.609", "Ge 7.979 3.998 29.025", "Ge 7.994 8.020 17.647", "Ge 7.993 2.000 19.069", "Ge 1.973 6.011 20.491", "Ge 1.972 8.018 21.912", "Ge 3.980 4.003 23.335", "Ge 3.977 6.009 24.757", "Ge 5.983 1.990 26.179", "Ge 5.983 4.001 27.592", "Ge 7.999 8.013 29.019", "Ge 3.973 6.001 30.448", "Ge 5.977 1.966 31.863", "Ge 5.986 3.998 33.228", "Ge 0.017 -0.010 34.690", "Ge 7.949 1.959 36.174", "Ge 1.946 5.601 37.613", "Ge 3.974 1.996 30.439", "Ge 5.985 6.032 31.864", "Ge 5.965 8.013 33.341", "Ge 7.916 3.978 34.733", "Ge 8.003 6.019 36.113", "Ge 1.998 2.348 37.579", "Ni 1.600 3.957 39.359", "Ni 3.008 1.455 39.732", "Ge 3.445 7.161 39.846", "Ge 3.828 3.679 39.840", "Ni 1.697 7.881 41.412", "Ni 1.600 3.979 43.109", "Ni 3.164 1.392 42.984", "Ni 3.166 5.373 41.375", "Ge 0.855 5.492 41.244", "Ge 3.327 7.093 43.037", "Ge 3.931 3.715 43.014", "Al 1.491 2.289 41.358", "Ni 1.663 7.902 44.644", "Ni 3.173 5.396 44.687", "Ge 0.801 5.612 44.690", "Ge 1.498 2.192 44.641", "Ge 5.678 3.979 38.339", "Ge 7.988 1.989 30.446", "Ge 1.963 5.975 31.869", "Ge 1.969 8.011 33.231", "Ge 4.042 4.006 34.694", "Ge 3.952 5.983 36.166", "Ge 5.947 1.559 37.640", "Ge 7.989 6.008 30.441", "Ge 1.972 2.017 31.866", "Ge 1.957 3.993 33.348", "Ge 3.904 7.999 34.729", "Ge 3.995 2.009 36.119", "Ge 6.013 6.327 37.589", "Ni 5.645 7.919 39.412", "Ni 7.041 5.490 39.767", "Ge 7.483 3.163 39.886", "Ge 7.900 7.732 39.859", "Ni 5.654 3.894 41.397", "Ni 5.621 7.945 43.050", "Ni 7.170 5.439 42.969", "Ni 7.143 1.378 41.364", "Ge 4.821 1.502 41.233", "Ge 7.355 3.094 43.007", "Ge 7.970 7.781 42.999", "Ge 5.503 6.269 41.349", "Ni 5.686 3.882 44.628", "Ni 7.178 1.388 44.684", "Ge 4.834 1.568 44.676", "Ge 5.516 6.208 44.673", "Ge 1.651 8.017 38.284", "Ni 5.649 7.932 46.312", "Ni 7.140 5.431 46.361", "Ge 7.317 3.104 46.329", "Ge 7.994 7.760 46.329", "Ni 5.674 3.890 48.018", "Ni 5.631 7.939 49.650", "Ni 7.147 5.432 49.636", "Ni 7.178 1.383 47.970", "Ge 4.844 1.557 47.987", "Ge 7.337 3.085 49.634", "Ge 7.964 7.756 49.634", "Ge 5.489 6.236 47.989", "Ni 5.670 3.887 51.260", "Ni 5.629 7.942 52.956", "Ni 7.132 5.433 52.956", "Ni 7.174 1.378 51.279", "Ge 4.837 1.565 51.319", "Ge 7.310 3.095 52.956", "Ge 7.966 7.765 52.956", "Ge 5.488 6.221 51.317", "Ni 5.661 3.897 54.614", "Ni 7.165 1.387 54.614", "Ge 4.827 1.565 54.614", "Ge 5.484 6.234 54.614", "Ni 1.640 3.916 46.276", "Ni 3.132 1.416 46.338", "Ge 3.306 7.115 46.333", "Ge 3.991 3.739 46.321", "Ni 1.660 7.911 48.009", "Ni 1.619 3.924 49.654", "Ni 3.128 1.419 49.640", "Ni 3.169 5.390 47.965", "Ge 0.840 5.566 47.985", "Ge 3.318 7.097 49.632", "Ge 3.949 3.740 49.637", "Ge 1.480 2.231 47.974", "Ni 1.657 7.899 51.263", "Ni 1.616 3.929 52.956", "Ni 3.119 1.420 52.956", "Ni 3.161 5.393 51.283", "Ge 0.824 5.579 51.320", "Ge 3.297 7.108 52.956", "Ge 3.953 3.752 52.956", "Ge 1.474 2.207 51.320", "Ni 1.648 7.910 54.614", "Ni 3.152 5.400 54.614", "Ge 0.814 5.578 54.614", "Ge 1.471 2.221 54.614"]}, "notes_on_the_results": {"warnings": ["In r²SCAN the Fermi level of the clean and doped cells lies at or past a band edge of Ge. Carriers then limit the shift, which depends on the method's gap and the slab's thickness.", "In r²SCAN the segregation energy from Ge changes by +0.15 eV at the lower density, so the main value isn't a lone dopant's."]}, "run_times": ["r²SCAN relaxation in our DFT code, 27 runs (178 atoms): 448 to 1,407 s each on 16 vCPUs (AMD EPYC).", "search of the dopant's sites with the learned potential PET-MAD (178 atoms): 662 s on 16 vCPUs (AMD EPYC).", "r²SCAN single point in our DFT code, 14 runs (2 to 178 atoms): 5 to 300 s each on 16 vCPUs (AMD EPYC, Intel Xeon).", "r²SCAN single point in our DFT code, 12 runs (178 atoms): 180 to 483 s each on 32 vCPUs (AMD EPYC).", "HSE06 single point in our DFT code, 12 runs (178 atoms): 281 to 523 s each on 32 vCPUs (AMD EPYC).", "r²SCAN relaxation in our DFT code, 5 runs (356 atoms): 485 to 1,263 s each on 32 vCPUs (AMD EPYC).", "r²SCAN single point in our DFT code, 4 runs (356 atoms): 541 to 757 s each on 60 vCPUs (AMD EPYC, Intel Xeon).", "r²SCAN band edges of a bulk crystal in our DFT code, 2 runs (2 atoms): 6 to 7 s each on 16 vCPUs (AMD EPYC).", "HSE06 band edges of a bulk crystal in our DFT code (2 atoms): 9 s on 16 vCPUs (AMD EPYC)."]}